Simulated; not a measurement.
{"formula": "Cu3(OH)2F4", "space_group": "P2_1/c", "property": "lattice thermal conductivity", "of": {"temperature_K": 300}, "method": {"name": "the phonons' Boltzmann equation with three-phonon, four-phonon and isotope scattering but none by spins, and wave-like tunnelling between branches, on forces from r²SCAN", "program": "The DFT code, phono3py 4.13 and FourPhonon 1.3, with our own scripts for the force constants", "known_error": "In our test of r²SCAN near 300 K on 44 crystals that are bonded in three dimensions, it lay typically 13% above single crystals' measured values and 50% above polycrystals', and one in ten was off by a factor of 2. None of those was a metal or a magnet, or held hydrogen."}, "notes": ["The conductivity is a mean over directions, for the perfect lattice as it is at 0 K, whether or not that survives to this temperature.", "The force constants were fitted to the forces in 70 randomly displaced supercells, with Born charges found by perturbation theory with PBEsol+U, on the crystal as relaxed in that, with a U of 7 eV on Cu.", "The forces are those of the ferrimagnetic state that was calculated, at 0 K. Heat that the spins carry is left out, and so is their scattering of phonons. That scattering would lower the lattice's part, above all where the spins are disordered. In our test at 300 K, MnF₂, MnO and MnTe, and NiO and Fe₂O₃ with a U, came out at 0.7 to 1.4 times their measured conductivities, but Cr₂O₃ at 3.4 times.", "The strongest bonds set the cubic forces' share, which says little of a loosely held atom.", "The carriers' medians are weighted by the heat that each mode carries, and that of the free path needn't be the product of the other two. These medians follow whichever modes still carry the heat, so more scattering can raise them.", "Branches are counted from the lowest at each wavevector.", "The phonons' mesh has 315 wavevectors, and a listed mode's share of the heat is that of all its equivalent wavevectors together. The modes nearest Γ also stand for the longer waves that the mesh misses, so their shares, and those of the lowest frequencies, depend on the mesh.", "Tunnelling between branches is in the conductivity, and is left out of the shares of the heat and of the medians.", "Hydrogen's zero-point motion is large, and its effect on the force constants is left out. In our test, r²SCAN gave LiH 1.5 times its measured conductivity, and NaH 3 times a pressed pellet's.", "An element's sites are numbered in the order in which the structure lists them.", "The heat capacity and the diffusivity too are the vibrations' alone.", "Wavevectors q are in the reciprocal axes of the conventional cell.", "The remaining notes are on the crystal's structure and ground state.", "r²SCAN can choose the wrong magnetic order, or give one to a crystal that really has none."], "caution": "The crystal's structure or ground state is in some doubt; see the notes after the results.", "values": {"conductivity_W_per_m_K": 2.9, "conductivity_by_axis_W_per_m_K": {"a": 2.8, "b": 2.2, "c": 4.0}, "principal_conductivities_W_per_m_K": [2.2, 2.6, 4.0], "isotopically_pure_conductivity_W_per_m_K": 2.9, "conductivity_in_100_nm_grains_W_per_m_K": 2.4, "conductivity_by_axis_within_one_100_nm_grain_W_per_m_K": {"a": 2.3, "b": 1.8, "c": 3.2}, "frequency_below_which_heat_is_carried_in_100_nm_grains_cm-1": {"50%": 63, "90%": 188}, "percent_of_heat_by_the_lowest_three_branches_in_100_nm_grains": 62, "lattice_thermal_diffusivity_mm2_per_s": 1.0, "isochoric_heat_capacity_MJ_per_m3_K": 2.92, "heat_carriers": {"median_free_path_nm": 16, "median_speed_km_per_s": 2.4, "median_lifetime_ps": 5.6, "percent_of_heat_capacity_that_carries_half_the_heat": 0.9}, "frequency_below_which_heat_is_carried_cm-1": {"50%": 54, "90%": 166}, "percent_of_heat_by_frequency_cm-1": {"0 to 50": 47, "50 to 100": 32, "100 to 150": 10, "150 to 200": 5, "200 to 250": 2, "250 to 300": 1, "over 300": 5}, "percent_of_heat_by_branch": {"1": 25, "2": 29, "3": 15, "4": 5, "5": 4, "6": 2, "7 to 66": 19}, "modes_that_carry_the_most_heat": [{"branch": 1, "at": "q = (0, 0, 1/5)", "equivalent_wavevectors": 2, "frequency_cm-1": 20, "speed_km_per_s": 2.8, "lifetime_ps": 50, "percent_of_heat": 3.1}, {"branch": 3, "at": "q = (0, 0, 1/5)", "equivalent_wavevectors": 2, "frequency_cm-1": 45, "speed_km_per_s": 5.4, "lifetime_ps": 12, "percent_of_heat": 2.9}, {"branch": 2, "at": "q = (0, 1/9, 0)", "equivalent_wavevectors": 2, "frequency_cm-1": 21, "speed_km_per_s": 2.8, "lifetime_ps": 47, "percent_of_heat": 2.9}, {"branch": 2, "at": "q = (1/7, 0, −1/5)", "equivalent_wavevectors": 2, "frequency_cm-1": 24, "speed_km_per_s": 2.7, "lifetime_ps": 36, "percent_of_heat": 2.5}, {"branch": 2, "at": "q = (0, 0, 1/5)", "equivalent_wavevectors": 2, "frequency_cm-1": 23, "speed_km_per_s": 2.8, "lifetime_ps": 35, "percent_of_heat": 2.2}, {"branch": 3, "at": "q = (1/7, 0, −1/5)", "equivalent_wavevectors": 2, "frequency_cm-1": 45, "speed_km_per_s": 4.8, "lifetime_ps": 9.4, "percent_of_heat": 2.0}, {"branch": 1, "at": "q = (1/7, 1/9, 0)", "equivalent_wavevectors": 4, "frequency_cm-1": 29, "speed_km_per_s": 2.3, "lifetime_ps": 24, "percent_of_heat": 1.9}, {"branch": 2, "at": "q = (0, 1/9, 1/5)", "equivalent_wavevectors": 4, "frequency_cm-1": 28, "speed_km_per_s": 2.6, "lifetime_ps": 18, "percent_of_heat": 1.8}], "heat_capacity_weighted_anharmonic_linewidth_percent_of_frequency": 3.1, "cubic_forces_at_classical_thermal_displacements_percent_of_harmonic": 21, "four_phonon_percent_of_heat_carrying_phonons_scattering": 11, "tunnelling_percent_of_conductivity": 15}, "structure": {"cell": {"a": 5.537, "b": 4.802, "c": 9.802, "beta": 121.45}, "sites": [["Cu", "2a", 0, 0, 0], ["Cu", "4e", 0.3372, 0.0466, 0.8251], ["O", "4e", 0.3309, 0.1669, 0.0147], ["H", "4e", 0.3349, 0.1366, 0.5451], ["F", "4e", 0.045, 0.2021, 0.1823], ["F", "4e", 0.3275, 0.6362, 0.1501]], "relaxed_in": "r²SCAN", "starting_structure": "a measured one from the Crystallography Open Database"}, "ground_state": {"method": "r²SCAN", "program": "dft", "energy_above_hull_meV_per_atom": 0, "magnetic_order": "ferrimagnetic", "kind_of_order_is_decided_in_this_method": false}, "notes_on_the_results": {"notes": ["The direction of the lowest principal value lies along b.", "The conductivity would be 12% higher without four-phonon scattering, and unchanged in the relaxation-time approximation.", "Our own correction for the longest sound waves, which phono3py's mesh samples poorly, gives 13% of the conductivity.", "The grains' walls are taken to scatter every phonon. The conductivity in grains includes 0.44 W/(m K) of tunnelling, which was calculated again with the walls' scattering added to the modes' widths. The values by axis within one grain include tunnelling.", "Tunnelling isn't calculated again for the mean values without four-phonon scattering and with one isotope of each element, but is held at 0.44 W/(m K).", "By the fitted force constants, the lowest optical mode at Γ is 78 cm⁻¹, with 72% of its kinetic energy on F (60% on F1 and 12% on F2) and 26% on Cu (26% on Cu2); and the lowest mode of the waves that double the cell, at q = (0, 0, 1/2), is 49 cm⁻¹, with 61% of its kinetic energy on Cu (37% on Cu2 and 24% on Cu1) and 31% on F (18% on F1 and 13% on F2). A mode can be low because its atoms are heavy, so these shares needn't show which atom is held most loosely.", "A separate calculation of its harmonic spectrum, by frozen waves, found no imaginary mode at its own wavevectors.", "The remaining notes are on the crystal's structure and ground state.", "The magnetic order is undecided, since the lowest states are too close to rank with confidence.", "Without a U, the gap in r²SCAN of a compound with moments on an open d shell can be several times too narrow."]}, "run_times": {"this_property": ["Drawing of randomly displaced supercells: 2 s on 4 vCPUs (AMD EPYC).", "r²SCAN single point, 74 runs (spin-polarised): from 18 s (66 atoms, 12 k-points) to 84 s (110 atoms, 18 k-points) on 16 vCPUs, summing to 44 min.", "PBEsol+U single point, 4 runs (22 atoms, spin-polarised): from 11 s (24 k-points, light settings) to 23 s (48 k-points) on 4 vCPUs (AMD EPYC), summing to 61 s.", "PBEsol+U single point (22 atoms, 168 k-points, spin-polarised): 16 s on 16 vCPUs (AMD EPYC).", "PBEsol+U search for the lowest filling of the orbitals, 2 runs (22 atoms, 12 k-points, spin-polarised, light settings): 9 to 19 s each on 4 vCPUs (AMD EPYC).", "PBEsol+U relaxation (22 atoms, 48 k-points, spin-polarised, 6 steps): 13 s on 16 vCPUs (AMD EPYC).", "PBEsol+U single point with band energies, 2 runs (22 atoms, 168 k-points, spin-polarised): 18 s (bands at 14 k-points) and 24 s (bands at 113 k-points) on 16 vCPUs (AMD EPYC).", "PBEsol+U DFPT permittivity and Born charges with their ground state (22 atoms, 72 k-points, further k-points of its own for the field's response, spin-polarised): 60 s on 16 vCPUs (AMD EPYC).", "phono3py and FourPhonon, phonon Boltzmann transport with three-phonon scattering and randomly sampled four-phonon processes, after a fit of force constants to given forces (22 atoms, 315 three-phonon q-points): 11 min on 16 vCPUs (AMD EPYC).", "Together these used 15 vCPU-hours."]}}